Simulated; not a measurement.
{"formula": "MgPd14Sn", "space_group": "P4/mmm", "property": "orbital make-up of the electronic states", "method": {"name": "r²SCAN, with Löwdin's projections of the states", "program": "our DFT code", "known_error": "In our tests on 61 crystals, our DFT code and VASP agreed within 0.05 eV on a centre and 1 point on a share nine times in ten, but another choice of orbitals often changes a share by 10 to 60% of itself, and typically moves a centre by 0.1 eV, or by 0.3 for an early metal's d and 0.7 for a metal's p."}, "notes": ["Our DFT code projects the states on free atoms' orbitals, made orthogonal by Löwdin's method, and our own script averages over energy, so counts and shares are approximate.", "A shell's centre is the mean energy of the middle 80% of its filled states, over all its element's atoms, and its marks are the means around their 10% and 90% points. Its count includes its share of the bonds, so a formally empty shell has one too.", "Energies are from the Fermi level, and states are counted down to −12 eV, or −17 for Sn 5s and Sn 5p. A shell may have gaps between its marks, so its centre is a mean and needn't be a level. Weight in a distant band can pull a mark far out, and the centre too.", "Densities of states are of both spins, and are converged to about 5%, except beside narrow peaks and in dips. Those at the Fermi level are averaged over about 0.1 eV, so beside a steep edge they take in its tail.", "The rest of the states lies in shells that aren't named, such as most elements' outer s, or in no orbital, as between the atoms. Most metals' empty p shells aren't projected on, so their neighbours' counts and shares take in part of that weight.", "These states are calculated without spin–orbit coupling, which would split Sn 5p."], "structure": {"cell": {"a": 5.576, "c": 7.838}, "sites": [["Mg", "1a", 0, 0, 0], ["Pd", "1b", 0, 0, 0.5], ["Pd", "1d", 0.5, 0.5, 0.5], ["Pd", "2e", 0, 0.5, 0.5], ["Pd", "2f", 0, 0.5, 0], ["Pd", "8r", 0.2493, 0.2493, 0.2498], ["Sn", "1c", 0.5, 0.5, 0]], "relaxed_in": "r²SCAN", "starting_structure": "a calculated one from the Alexandria database"}, "values": {"filled_shells": {"Pd 4d": {"electrons_per_atom": 9.3, "centre_eV": -2.52, "lower_mark_eV": -4.5, "upper_mark_eV": -0.6}, "Sn 5s": {"electrons_per_atom": 1.3, "centre_eV": -8.29, "lower_mark_eV": -9.3, "upper_mark_eV": -2.2}, "Sn 5p": {"electrons_per_atom": 2.5, "centre_eV": -4.3, "lower_mark_eV": -5.8, "upper_mark_eV": -1.4}}, "states_at_the_fermi_level_per_eV_per_atom": 1.05, "mean_states_per_eV_per_atom_in_ranges_from_the_fermi_level": {"−1.5 to 0 eV": 1.66, "−0.3 to 0 eV": 1.52, "0 to 0.3 eV": 0.71, "0 to 1.5 eV": 0.38}, "shares_at_the_fermi_level_percent": {"Pd 4d": 90, "Sn 5p": 2, "Sn 5s": 1, "the rest": 8}, "states_at_the_fermi_level_per_eV_per_atom_of_its_element": {"Pd 4d": 1.09, "Sn 5s": 0.086, "Sn 5p": 0.27}}, "ground_state": {"method": "r²SCAN", "program": "our DFT code", "energy_above_hull_meV_per_atom": 12, "magnetic_order": "none"}, "notes_on_the_results": {"notes": ["Within 1.5 eV of the Fermi level the density of states, per eV and atom and averaged over about 0.1 eV, is highest (2.19) at −1.45 eV. Within 1.5 eV of the Fermi level it is lowest (0.23) at the upper end of that range."]}, "run_times": {"this_property": ["Our DFT code, r²SCAN single point with density of states (16 atoms, 245 k-points, 1,296-point k-mesh for the density of states): 59 s on 16 vCPUs (Intel Xeon)."]}}